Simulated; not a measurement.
{"formula": "HfTiO4", "space_group": "P-1", "property": "barrier to an ion's migration", "of": {"ion": "O", "charge": -2, "mechanism": "vacancy", "path": "the easiest"}, "method": {"name": "r²SCAN in a supercell, on paths from nudged elastic bands in the learned potential PET-MAD", "program": "The DFT code, with UPET 0.3.1 and ASE 3.30 for the paths", "known_error": "For doubly charged ions in crystals without moments we have compared only four barriers with measurements, which plain r²SCAN missed by 0.1 to 0.3 eV, three of them too low."}, "notes": ["The barrier is the least energy, above the lowest form of one isolated vacancy, at which the hops that were found join into an endless path. The energy to make the vacancy, its binding to other defects, and zero-point motion are left out.", "The supercell has 72 atoms and repeats every 9.0 Å, with the crystal's lattice held. The vacancy is made by removing O²⁻, against a uniform background charge, so no polaron goes with it.", "The potential's own values come from structures that the learned potential PET-MAD relaxed and DFT didn't. The potential was trained on r²SCAN, and has no notion of charge.", "The limiting hop is that of DFT's path, and needn't be the one that sets the potential's own barrier.", "Within one search, any second potential only recalculates the energies, with no atom moved, and its figures aren't given here.", "An element's sites are numbered in the order in which the structure lists them.", "Fixed settings of the search for hops, unless a run says otherwise: BFGS relaxes the defect's forms to 0.015 eV/Å or for 150 steps, whichever comes first. A band starts with 5 to 9 images between its ends, and has springs of 1 eV/Å² and the improved tangent. FIRE moves it to 0.3 eV/Å or for 25 steps, and then, with its top image climbing and looser limits for the others, to 0.04 eV/Å or for 80 steps. A band that passes a resting place is split there. A top image that hasn't settled is then moved on its own, by BFGS. A hop is given up if its ends relax to other places, if over 0.12 eV/Å is left on its top image, or if an atom jumps over 2.2 Å between images. In a larger cell BFGS relaxes each form and saddle to 0.01 eV/Å or for 110 steps, with a saddle kept from moving along its band. Any band still running 120 minutes into the search is stopped, and so is any relaxation at 180 minutes.", "Fixed settings of DFT's correction of a hop: it takes up to 10 quasi-Newton steps, which start from the potential's force constants and move no atom over 0.2 Å. They end once the next is predicted to change the energy by under 0.02 eV, or 0.06 after the last that is allowed, and that change is added. A saddle whose first forces reach 0.15 eV/Å (rms) is also tested by a step off it, if any step is left.", "The values leave out spin–orbit coupling.", "The remaining notes are on the crystal's structure and ground state.", "In a wide-gap oxide of Ti, V, Nb, Ta, Mo or W, the gap in r²SCAN is typically 0 to 15% below the measured edge of absorption, by our tests."], "caution": "Some of these results are doubtful; see the notes after them.", "values": {"barrier_eV": 0.59, "path_crosses_the_crystal": "along [1 −1 0]", "hops_calculated_in_DFT": [{"between": "O4 and O4", "length_Å": 2.43, "saddle_above_the_lowest_form_eV": 0.33}, {"between": "O3 and O3", "length_Å": 2.55, "saddle_above_the_lowest_form_eV": 0.56}, {"between": "O4 and O3", "length_Å": 2.54, "saddle_above_the_lowest_form_eV": 0.59}], "energy_above_the_lowest_form_eV": {"O4": 0.0, "O1": 0.26, "O3": 0.31, "O2": 0.52}, "neighbours_of_the_moving_ion": {"at_the_limiting_saddle": "1 Ti at 1.82 Å and 1 Hf at 1.95 Å", "nearest_other_atom_there": "O at 2.60 Å", "nearest_Ti_there_had_they_not_moved": "1.62 Å", "nearest_Ti_when_it_is_on_its_lattice_site": "2 at 1.98 to 2.27 Å"}, "by_the_learned_potential_alone": {"barrier_without_size_correction_eV": null, "energies_along_the_limiting_hop_without_size_correction_eV": [0.0, 0.17, 0.41, 0.57, 0.63, 0.57, 0.35], "limiting_hop_bows_by_Å": 0.0}}, "structure": {"cell": {"a": 4.88, "b": 5.021, "c": 5.354, "alpha": 94.65, "beta": 92.22, "gamma": 94.22}, "sites": [["Hf", "2i", 0.0248, 0.2801, 0.2184], ["Ti", "2i", 0.473, 0.2427, 0.6911], ["O", "2i", 0.218, 0.0831, 0.8826], ["O", "2i", 0.2474, 0.5915, 0.0779], ["O", "2i", 0.2557, 0.524, 0.5628], ["O", "2i", 0.291, 0.0434, 0.3849]], "relaxed_in": "r²SCAN", "starting_structure": "an ordered model of a disordered alloy, made by putting other elements into a structure from the Materials Project or the Crystallography Open Database and relaxing it with the learned potential PET-OMat"}, "ground_state": {"method": "r²SCAN", "program": "dft", "energy_above_hull_meV_per_atom": 16, "magnetic_order": "none"}, "notes_on_the_results": {"notes": ["As the potential relaxes it in this supercell, without DFT, the vacancy is lowest at O4. It is 0.28 eV higher at O1, 0.35 eV higher at O3 and 0.56 eV higher at O2.", "The barrier isn't corrected for the strain between the defect and its periodic copies, which is often worth 0.1 eV. The potential's correction, from a cell of 288 atoms (15.1 Å), wasn't applied, since its energies, on structures that it relaxed and DFT didn't, shift there against each other by up to 0.27 eV, which is more than strain would explain, so the cell's size may matter more than usual.", "On the potential's vacancy and saddle, r²SCAN found forces of 0.14 eV/Å (rms). Relaxing them in r²SCAN moved atoms by up to 0.07 Å. That took 1 step for the vacancy and 1 step for the saddle.", "No barrier is given for all three directions, since one candidate hop's saddle wasn't reached or wasn't sought, and the learned potential's rough energy halfway along it leaves open that this hop gives a lower path.", "The potential's own barrier has no value, since the top of a hop that may decide the barrier changes from 0.70 to 0.43 eV between supercells of 72 and 288 atoms. Taken as they stand, its energies give 0.70 eV in this supercell.", "The search follows a limited number of forms and hops, and can miss a lower path. Of 30 candidate hops, 19 were followed to a saddle, and 1 of those proved to be several hops in a row."]}, "run_times": {"this_property": ["The learned potential PET-MAD, relaxations and nudged elastic bands for a vacancy's hops (71 atoms, at least 19 paths, minima and saddles relaxed again with 287 atoms): 55 min on 16 vCPUs (Intel Xeon).", "The learned potential PET-MAD, finite-difference Hessian to precondition DFT's steps, 7 runs (71 atoms): 63 to 95 s each on 4 vCPUs (AMD EPYC), summing to 8.9 min.", "r²SCAN single point, 14 runs (71 atoms, 1 k-point, charged cell): 18 to 24 s each on 4 vCPUs (AMD EPYC), summing to 4.8 min.", "Together these used 16 vCPU-hours."]}}